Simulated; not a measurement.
{"formula": "Cs3Tm3NpS8", "space_group": "R-3m", "property": "band gap", "method": {"name": "HSE06, without phonons or spin–orbit coupling", "program": "Our DFT code (and our DFT code for the ground state's spin–orbit coupling)", "known_error": "We have no test on such magnets, and in our tests on four magnetic dioxides of actinides HSE06 missed the measured gap by 0.3 eV on average."}, "notes": ["Whether the gap is direct is judged in the zone of the magnetic cell, which is twice as large as the crystal's primitive cell and folds its bands.", "Real 4f levels can lie within the gap, and absorb light below it.", "Spin–orbit coupling, which is left out, splits a partly filled f shell, and may change this gap markedly.", "The remaining notes are on the crystal's structure and ground state.", "Tm is calculated as trivalent, with its 4f electrons held in the core, so their moment and levels are left out. Its PAW file is pslibrary's, regenerated with an added f projector that was set by agreement with VASP.", "Tm's empty 4f level may really lie below the conduction band, and narrow the gap.", "A partly filled 5f shell has several states in r²SCAN, and a calculation can end in one that is up to 0.1 eV per atom above the lowest, with another gap and another ranking of the magnetic orders.", "The ground state's moments on neptunium are the spins alone, without the orbital moments that spin–orbit coupling brings. The real moments on neptunium, and their order, may be quite different, or they may vanish.", "r²SCAN puts the filled 5f levels of neptunium too high and the empty ones too low, so the real gap may be much wider than r²SCAN's.", "r²SCAN+rVV10 can choose the wrong magnetic order, or give one to a crystal that really has none."], "caution": "The crystal's structure or ground state is in some doubt; see the notes after the results.", "structure": {"cell": {"a": 7.935, "c": 24.365}, "sites": [["Cs", "9d", 0.5, 0, 0.5], ["Tm", "9e", 0.5, 0, 0], ["Np", "3a", 0, 0, 0], ["S", "6c", 0, 0, 0.274], ["S", "18h", 0.1665, 0.8335, 0.0595]], "relaxed_in": "r²SCAN+rVV10", "starting_structure": "a calculated one from the Alexandria database"}, "values": {"band_gap_eV": 2.92, "gap_type": "indirect, but nearly direct", "least_direct_gap_eV": 2.95, "band_gap_with_spin_orbit_eV": null}, "ground_state": {"method": "r²SCAN+rVV10", "program": "Our DFT code, and our DFT code for spin–orbit coupling", "energy_above_hull_meV_per_atom": 2, "band_gap_eV": 1.51, "band_gap_with_spin_orbit_eV": 1.33, "magnetic_order_without_4f_moments": "antiferromagnetic", "kind_of_order_is_decided_in_this_method": false}, "notes_on_the_results": {"notes": ["HSE06 with spin–orbit coupling isn't set up here for magnets. The change that the coupling makes in r²SCAN+rVV10 would leave a gap of 2.74 eV, but what it does to this partly filled shell there needn't hold in HSE06.", "The remaining notes are on the crystal's structure and ground state.", "The magnetic order is undecided, since the states that were compared may fill their orbitals differently.", "Against the structure on which the magnetic orders were first compared, the lowest one's relaxation strains the crystal by up to 1.4%.", "The earlier builds can't add it with PAW files that hold 4f electrons in the core. The runs started from the ground state's moments, but not from its filling of the f orbitals, and may have ended in another. The two runs' gaps are 1.41 eV with the coupling and 1.58 eV without it, and the gap that is given adds that change to the ground state's own. The run with the coupling was started afresh, and also from the state without it. The starts ended within 0.1 meV per atom of each other, and the first is given."]}, "run_times": {"this_property": ["Our DFT code, HSE06 single point with band energies, 2 runs (30 atoms, 6 k-points, bands at 8 k-points, spin-polarised): 17 to 20 min each on 32 vCPUs (Intel Xeon).", "Our DFT code, PBEsol+U single point, 2 runs (30 atoms, 4 k-points, spin-polarised): 32 s to 2.1 min each on 4 vCPUs (Intel Xeon).", "Our DFT code, PBEsol+U single point (30 atoms, 4 k-points, spin-polarised): 1.9 min on 16 vCPUs (Intel Xeon).", "Our DFT code, PBEsol+U search for the lowest filling of the orbitals (30 atoms, 4 k-points, spin-polarised, light settings): 2.9 min on 4 vCPUs (Intel Xeon).", "Together these used 20 vCPU-hours."]}}